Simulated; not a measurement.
{"formula": "In2Te2S", "space_group": "I4_1md", "property": "quasiparticle band gap", "method": {"name": "G₀W₀ from r²SCAN, without phonons or spin–orbit coupling, but for the values that name the coupling", "program": "dft", "known_error": "In our tests on 16 semiconductors with heavy atoms, none an oxide, G₀W₀ from r²SCAN missed the measured band gap by 0.2 eV on average without spin–orbit coupling, and by 0.13 with it."}, "notes": ["For the gap with spin–orbit coupling, each band edge is moved as the coupling moves it in r²SCAN.", "The DFT code gives the quasiparticle levels, and our own scripts extrapolate them in plane waves and k-points and interpolate them onto a denser mesh of k-points."], "structure": {"cell": {"a": 7.837, "c": 12.942}, "sites": [["In", "8b", 0, 0.2445, 0], ["Te", "8b", 0, 0.2363, 0.2163], ["S", "4a", 0, 0, 0.6443]], "relaxed_in": "r²SCAN+rVV10", "starting_structure": "a calculated one from the Alexandria database"}, "values": {"band_gap_eV": 2.3, "gap_type": "direct", "valence_top_at": "Γ", "conduction_bottom_at": "Γ", "least_direct_gap_eV": 2.3, "numerical_error_eV": 0.06, "quasiparticle_weight_at_valence_top": 0.76, "quasiparticle_weight_at_conduction_bottom": 0.79, "gap_between_the_same_states_in_r²SCAN_eV": 1.53, "gap_between_the_same_states_with_bare_exchange_eV": 6.7, "band_gap_with_spin_orbit_eV": 2.21, "least_direct_gap_with_spin_orbit_eV": 2.21}, "ground_state": {"method": "r²SCAN+rVV10", "program": "dft", "energy_above_hull_meV_per_atom": 126, "band_gap_eV": 1.47, "band_gap_with_spin_orbit_eV": 1.39, "magnetic_order": "none"}, "notes_on_the_results": {"notes": ["G₀W₀ starts from r²SCAN without rVV10, whose gap on this structure is 1.53 eV.", "On 32 k-points, with the screening and the empty bands cut off at 100 eV, G₀W₀'s gap is an unconverged 2.22 eV. Extrapolating the mesh, from 16 and 32 points, changes that by +0.01 eV. Extrapolating the basis, by runs with harder PAW files and cutoffs of up to 260 eV on a coarser mesh, and by a remainder that is fitted to higher cutoffs in small cells, changes it by +0.07 eV. The numerical error is about ±0.06 eV, mostly from the basis.", "The remaining notes are on the crystal's structure and ground state.", "Another structure of this formula, one from Alexandria in space group C2/m, lies 61 meV per atom below the crystal."]}, "run_times": {"this_property": ["G₀W₀@r²SCAN quasiparticle energies with their ground state, 4 runs (10 atoms): from 11 s (1 k-point, 967 bands, 100 eV screening cutoff) to 1.9 min (16 k-points, 967 bands, 100 eV screening cutoff) on 4 vCPUs (Intel Xeon), summing to 3.2 min.", "G₀W₀@r²SCAN quasiparticle energies with their ground state, 2 runs (10 atoms): 62 s (1 k-point, 3,864 bands, 260 eV screening cutoff) and 82 s (32 k-points, 967 bands, 100 eV screening cutoff) on 16 vCPUs (Intel Xeon).", "r²SCAN single point, 2 runs (10 atoms): 10 s (3×3×3 k-mesh) and 19 s (5×5×5 k-mesh) on 4 vCPUs (AMD EPYC).", "r²SCAN single point with band energies, 2 runs (10 atoms, 3×3×3 k-mesh): 11 s (bands at 3 k-points) and 18 s (bands at 21 k-points) on 4 vCPUs (AMD EPYC).", "r²SCAN+SOC single point with band energies (10 atoms, 3×3×3 k-mesh, with a search for the band edges over many further k-points): 23 s on 16 vCPUs (Intel Xeon).", "r²SCAN single point with band energies (10 atoms, 3×3×3 k-mesh, bands at 1 k-point): 12 s on 4 vCPUs (Intel Xeon).", "r²SCAN+rVV10 single point with band energies (10 atoms, 3×3×3 k-mesh, bands at 1 k-point): 16 s on 4 vCPUs (Intel Xeon).", "Together these used 63 vCPU-minutes."]}}